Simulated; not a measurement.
{"series": "Ions by the loss of OH from M(NEtMe)2(OH), in the gas", "what_changes": "the central atom, M", "about": "These values are gathered from the members' own records, and the series may have further members that aren't given here. A pair of members is compared in the methods that have both. The methods disagree on it if two put it in opposite orders, each by more than any stated margin, and it's otherwise too close to tell if one is within that margin. Signs are counted likewise. A percentage is null where the mean size is within the margin. Agreement between methods doesn't show that they're right.", "quantities": [{"quantity": "the threshold at 0 K of dissociative attachment, with the electron on what is lost, in eV", "methods_and_checks": ["A threshold is the least energy that an electron has to bring for the parts at rest, with no barrier or resonance calculated, and a negative one means that the step gives out energy. Single points in PySCF, in a triple-zeta basis with diffuse functions (quadruple zeta for CCSD(T)), on ωB97X-D3(BJ) structures, with a shared spin–orbit shift and, unless the value is vertical, zero-point energy. A member may never have been made. Each ion has the lowest form that any start reached. Other isomers weren't searched for, and may lie lower. Thresholds of attachment aren't checked against measurements."], "members": [{"member": "e⁻ + Sc(NEtMe)2(OH) → Sc(NEtMe)2 + OH⁻", "ωB97M-V": 3.88, "PBE0-D3(BJ)": 3.77, "r²SCAN-D4": 3.78, "B2GP-PLYP-D3(BJ)": 3.83}, {"member": "e⁻ + Y(NEtMe)2(OH) → Y(NEtMe)2 + OH⁻", "ωB97M-V": 3.78, "PBE0-D3(BJ)": 3.63, "r²SCAN-D4": 3.64, "B2GP-PLYP-D3(BJ)": 3.68}, {"member": "e⁻ + La(NEtMe)2(OH) → La(NEtMe)2 + OH⁻", "note": "La(NEtMe)2(OH) has 1 further La–C contact at a bonding distance (3.23 Å).", "ωB97M-V": 3.64, "PBE0-D3(BJ)": 3.48, "r²SCAN-D4": 3.48, "B2GP-PLYP-D3(BJ)": 3.49}, {"member": "e⁻ + P(NEtMe)2(OH) → P(NEtMe)2 + OH⁻", "ωB97M-V": 2.48, "PBE0-D3(BJ)": 2.42, "r²SCAN-D4": 2.33, "B2GP-PLYP-D3(BJ)": 2.35}, {"member": "e⁻ + As(NEtMe)2(OH) → As(NEtMe)2 + OH⁻", "ωB97M-V": 1.97, "PBE0-D3(BJ)": 1.95, "r²SCAN-D4": 1.9, "B2GP-PLYP-D3(BJ)": 1.9}, {"member": "e⁻ + Sb(NEtMe)2(OH) → Sb(NEtMe)2 + OH⁻", "ωB97M-V": 1.95, "PBE0-D3(BJ)": 1.95, "r²SCAN-D4": 1.93, "B2GP-PLYP-D3(BJ)": 1.91}], "agreement": {"margin": 0.05, "all methods": {"on_each_member's_sign": {"agree": 6, "disagree": 0}, "on_each_pair's_order": {"agree": 14, "disagree": 0, "too_close_to_tell": 1}}, "PBE0-D3(BJ) against ωB97M-V": {"on_each_member's_sign": {"agree": 6, "disagree": 0}, "on_each_pair's_order": {"agree": 14, "disagree": 0, "too_close_to_tell": 1}, "mean_difference": -0.0833, "mean_absolute_difference_as_percent_of_the_mean_size": 2.8, "mean_absolute_difference_in_changes_between_members_as_percent_of_their_mean_size": 7.6}, "r²SCAN-D4 against ωB97M-V": {"on_each_member's_sign": {"agree": 6, "disagree": 0}, "on_each_pair's_order": {"agree": 14, "disagree": 0, "too_close_to_tell": 1}, "mean_difference": -0.107, "mean_absolute_difference_as_percent_of_the_mean_size": 3.6, "mean_absolute_difference_in_changes_between_members_as_percent_of_their_mean_size": 6.0}, "B2GP-PLYP-D3(BJ) against ωB97M-V": {"on_each_member's_sign": {"agree": 6, "disagree": 0}, "on_each_pair's_order": {"agree": 14, "disagree": 0, "too_close_to_tell": 1}, "mean_difference": -0.09, "mean_absolute_difference_as_percent_of_the_mean_size": 3.1, "mean_absolute_difference_in_changes_between_members_as_percent_of_their_mean_size": 5.0}}}, {"quantity": "the threshold at 0 K of dissociative ionisation, in eV", "methods_and_checks": ["A threshold is the least energy that an electron has to bring for the parts at rest, with no barrier or resonance calculated, and a negative one means that the step gives out energy. Single points in PySCF, in a triple-zeta basis with diffuse functions (quadruple zeta for CCSD(T)), on ωB97X-D3(BJ) structures, with a shared spin–orbit shift and, unless the value is vertical, zero-point energy. A member may never have been made. Each ion has the lowest form that any start reached. Other isomers weren't searched for, and may lie lower. The check that follows covers only the members that are marked as within it. On 16 measured thresholds of dissociative ionisation (of halomethanes, three hydrides and three carbonyls), ωB97M-V is off by a mean of 0.25 eV (2.1%), which passes the limit of 3% that was set beforehand, as do its trends."], "members": [{"member": "e⁻ + Sc(NEtMe)2(OH) → Sc(NEtMe)2⁺ (rearranged) + OH + 2 e⁻", "note": "Sc(NEtMe)2⁺ has 2 new Sc–C contacts at a bonding distance (2.62 Å). So this value isn't comparable with an intact ion's.", "ωB97M-V": 10.38, "PBE0-D3(BJ)": 10.18, "r²SCAN-D4": 10.18, "B2GP-PLYP-D3(BJ)": 10.36}, {"member": "e⁻ + Y(NEtMe)2(OH) → Y(NEtMe)2⁺ (rearranged) + OH + 2 e⁻", "note": "Y(NEtMe)2⁺ has 2 new Y–C contacts at a bonding distance (2.81 Å). So this value isn't comparable with an intact ion's.", "ωB97M-V": 10.26, "PBE0-D3(BJ)": 10.05, "r²SCAN-D4": 10.07, "B2GP-PLYP-D3(BJ)": 10.21}, {"member": "e⁻ + La(NEtMe)2(OH) → La(NEtMe)2⁺ (rearranged) + OH + 2 e⁻", "note": "La(NEtMe)2(OH) has 1 further La–C contact at a bonding distance (3.23 Å). La(NEtMe)2⁺ has 2 new La–C contacts at a bonding distance (3.08 Å). So this value isn't comparable with an intact ion's.", "ωB97M-V": 9.7, "PBE0-D3(BJ)": 9.5, "r²SCAN-D4": 9.54, "B2GP-PLYP-D3(BJ)": 9.63}, {"member": "e⁻ + P(NEtMe)2(OH) → P(NEtMe)2⁺ + OH + 2 e⁻", "ωB97M-V": 9.47, "PBE0-D3(BJ)": 9.39, "r²SCAN-D4": 9.32, "B2GP-PLYP-D3(BJ)": 9.33}, {"member": "e⁻ + As(NEtMe)2(OH) → As(NEtMe)2⁺ + OH + 2 e⁻", "ωB97M-V": 9.38, "PBE0-D3(BJ)": 9.23, "r²SCAN-D4": 9.17, "B2GP-PLYP-D3(BJ)": 9.21}, {"member": "e⁻ + Sb(NEtMe)2(OH) → Sb(NEtMe)2⁺ + OH + 2 e⁻", "ωB97M-V": 9.61, "PBE0-D3(BJ)": 9.41, "r²SCAN-D4": 9.38, "B2GP-PLYP-D3(BJ)": 9.41}], "agreement": {"margin": 0.05, "all methods": {"on_each_member's_sign": {"agree": 6, "disagree": 0}, "on_each_pair's_order": {"agree": 14, "disagree": 0, "too_close_to_tell": 1}}, "PBE0-D3(BJ) against ωB97M-V": {"on_each_member's_sign": {"agree": 6, "disagree": 0}, "on_each_pair's_order": {"agree": 14, "disagree": 0, "too_close_to_tell": 1}, "mean_difference": -0.173, "mean_absolute_difference_as_percent_of_the_mean_size": 1.8, "mean_absolute_difference_in_changes_between_members_as_percent_of_their_mean_size": 10.7}, "r²SCAN-D4 against ωB97M-V": {"on_each_member's_sign": {"agree": 6, "disagree": 0}, "on_each_pair's_order": {"agree": 15, "disagree": 0}, "mean_difference": -0.19, "mean_absolute_difference_as_percent_of_the_mean_size": 1.9, "mean_absolute_difference_in_changes_between_members_as_percent_of_their_mean_size": 7.5}, "B2GP-PLYP-D3(BJ) against ωB97M-V": {"on_each_member's_sign": {"agree": 6, "disagree": 0}, "on_each_pair's_order": {"agree": 15, "disagree": 0}, "mean_difference": -0.108, "mean_absolute_difference_as_percent_of_the_mean_size": 1.1, "mean_absolute_difference_in_changes_between_members_as_percent_of_their_mean_size": 17.8}}}, {"quantity": "the threshold at 0 K of dissociative attachment, with the electron on what remains, in eV", "methods_and_checks": ["A threshold is the least energy that an electron has to bring for the parts at rest, with no barrier or resonance calculated, and a negative one means that the step gives out energy. Single points in PySCF, in a triple-zeta basis with diffuse functions (quadruple zeta for CCSD(T)), on ωB97X-D3(BJ) structures, with a shared spin–orbit shift and, unless the value is vertical, zero-point energy. A member may never have been made. Each ion has the lowest form that any start reached. Other isomers weren't searched for, and may lie lower. Thresholds of attachment aren't checked against measurements."], "members": [{"member": "e⁻ + Sc(NEtMe)2(OH) → Sc(NEtMe)2⁻ + OH", "ωB97M-V": 4.99, "PBE0-D3(BJ)": 4.89, "r²SCAN-D4": 4.88, "B2GP-PLYP-D3(BJ)": 5.03}, {"member": "e⁻ + Y(NEtMe)2(OH) → Y(NEtMe)2⁻ + OH", "ωB97M-V": 4.75, "PBE0-D3(BJ)": 4.6, "r²SCAN-D4": 4.69, "B2GP-PLYP-D3(BJ)": 4.74}, {"member": "e⁻ + La(NEtMe)2(OH) → La(NEtMe)2⁻ + OH", "note": "La(NEtMe)2(OH) has 1 further La–C contact at a bonding distance (3.23 Å).", "ωB97M-V": 4.73, "PBE0-D3(BJ)": 4.54, "r²SCAN-D4": 4.63, "B2GP-PLYP-D3(BJ)": 4.67}, {"member": "e⁻ + P(NEtMe)2(OH) → P(NEtMe)2⁻ + OH", "ωB97M-V": 3.6, "PBE0-D3(BJ)": 3.49, "r²SCAN-D4": 3.46, "B2GP-PLYP-D3(BJ)": 3.58}, {"member": "e⁻ + As(NEtMe)2(OH) → As(NEtMe)2⁻ + OH", "ωB97M-V": 2.79, "PBE0-D3(BJ)": 2.75, "r²SCAN-D4": 2.73, "B2GP-PLYP-D3(BJ)": 2.84}, {"member": "e⁻ + Sb(NEtMe)2(OH) → Sb(NEtMe)2⁻ + OH", "ωB97M-V": 2.52, "PBE0-D3(BJ)": 2.48, "r²SCAN-D4": 2.54, "B2GP-PLYP-D3(BJ)": 2.6}], "agreement": {"margin": 0.05, "all methods": {"on_each_member's_sign": {"agree": 6, "disagree": 0}, "on_each_pair's_order": {"agree": 14, "disagree": 0, "too_close_to_tell": 1}}, "PBE0-D3(BJ) against ωB97M-V": {"on_each_member's_sign": {"agree": 6, "disagree": 0}, "on_each_pair's_order": {"agree": 14, "disagree": 0, "too_close_to_tell": 1}, "mean_difference": -0.105, "mean_absolute_difference_as_percent_of_the_mean_size": 2.7, "mean_absolute_difference_in_changes_between_members_as_percent_of_their_mean_size": 5.6}, "r²SCAN-D4 against ωB97M-V": {"on_each_member's_sign": {"agree": 6, "disagree": 0}, "on_each_pair's_order": {"agree": 14, "disagree": 0, "too_close_to_tell": 1}, "mean_difference": -0.075, "mean_absolute_difference_as_percent_of_the_mean_size": 2.1, "mean_absolute_difference_in_changes_between_members_as_percent_of_their_mean_size": 5.1}, "B2GP-PLYP-D3(BJ) against ωB97M-V": {"on_each_member's_sign": {"agree": 6, "disagree": 0}, "on_each_pair's_order": {"agree": 14, "disagree": 0, "too_close_to_tell": 1}, "mean_difference": 0.0133, "mean_absolute_difference_as_percent_of_the_mean_size": 1.1, "mean_absolute_difference_in_changes_between_members_as_percent_of_their_mean_size": 5.0}}}]}